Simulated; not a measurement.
{"formula": "CsHg2UI6", "space_group": "R-3", "property": "orbital make-up of the electronic states", "method": {"name": "r²SCAN+U (U = 1 eV on uranium), with Löwdin's projections of the states", "program": "dft", "known_error": "We haven't tested it with a U on an f shell, and without a U another choice of orbitals often changes a share by 10 to 60% of itself, and typically moves a centre by 0.1 eV, or by 0.3 for an early metal's d and 0.7 for a metal's p."}, "notes": ["The DFT code projects the states on free atoms' orbitals, made orthogonal by Löwdin's method, and our own script averages over energy, so counts and shares are approximate.", "A shell's centre is the mean energy of the middle 80% of its filled states, over all its element's atoms, and its marks are the means around their 10% and 90% points. Its count includes its share of the bonds, so a formally empty shell has one too.", "Energies are from the valence-band top, and states are counted down to −12 eV, or −17 for Cs 5p, Hg 5d, U 6d and I 5p. A shell may have gaps between its marks, so its centre is a mean and needn't be a level. Weight in a distant band can pull a mark far out, and the centre too.", "The U lowers the filled states of the shell that it acts on and raises the empty ones, so these figures depend on its size.", "In reality the 5f states of U are much changed by spin–orbit coupling and by correlation, which are left out, so their figures are only a rough guide.", "The shares of the highest filled and the lowest empty state are means over any states that are degenerate with them. Those within 0.3 eV can differ, since a flatter band nearby can outweigh that state.", "The empty d shell of Cs isn't projected on, so the other atoms' shares take in part of that weight.", "The d shell of U is wide enough to take in part of the neighbours' states, so its weight in the filled states can be too high.", "These states are calculated without spin–orbit coupling, which would split Cs 5p, Hg 5d and I 5p.", "The remaining notes are on the crystal's structure and ground state.", "The ground state's moments on uranium are the spins alone, without the orbital moments that spin–orbit coupling brings. The real moments on uranium, and their order, may be quite different, or they may vanish.", "In our tests on UO₂, CeO₂ and CeF₃, the gap in r²SCAN+U was about 1 to 3 eV too narrow (against the measured gaps in Chen and Kaltsoyannis, J. Phys. Chem. C 126, 11426, 2022; Lukens et al., Chemical Science, 2023; and Itoh et al., Journal of Luminescence, 2009).", "r²SCAN+U can choose the wrong magnetic order, or give one to a crystal that really has none."], "caution": "Some of these results are doubtful; see the notes after them.", "structure": {"cell": {"a": 9.85, "c": 17.939}, "sites": [["Cs", "3a", 0, 0, 0], ["Hg", "6c", 0, 0, 0.2203], ["U", "3b", 0, 0, 0.5], ["I", "18f", 0.0226, 0.2543, 0.594]], "relaxed_in": "r²SCAN+U (U = 1 eV on uranium)", "starting_structure": "a calculated one from the Alexandria database"}, "values": {"filled_shells": {"Cs 5p": {"electrons_per_atom": 6.0, "centre_eV": -7.66, "lower_mark_eV": -7.7, "upper_mark_eV": -7.6}, "Hg 5d": {"electrons_per_atom": 10.0, "centre_eV": -4.09, "lower_mark_eV": -4.1, "upper_mark_eV": -4.0}, "U 6d": {"electrons_per_atom": 2.7, "centre_eV": null, "lower_mark_eV": null, "upper_mark_eV": -1.3}, "U 5f": {"electrons_per_atom": 2.8, "centre_eV": -1.04, "lower_mark_eV": -1.5, "upper_mark_eV": -0.5}, "I 5p": {"electrons_per_atom": 5.2, "centre_eV": -1.33, "lower_mark_eV": -2.5, "upper_mark_eV": -0.3}}, "shares_within_0.3_eV_of_the_valence_band_top_percent": {"I 5p": 58, "U 5f": 3, "U 6d": 1, "the rest": 38}, "shares_within_0.3_eV_of_the_conduction_band_bottom_percent": {"U 5f": 65, "I 5p": 32, "the rest": 3}, "shares_of_the_highest_filled_state_percent": {"I 5p": 46, "U 6d": 3, "the rest": 51}, "shares_of_the_lowest_empty_state_percent": {"U 5f": 63, "I 5p": 33, "the rest": 3}}, "ground_state": {"method": "r²SCAN+U", "program": "dft", "energy_above_hull_meV_per_atom": 174, "magnetic_order": "antiferromagnetic"}, "notes_on_the_results": {"notes": ["Part of U 6d lies far down, among the s bands, which pull its lower mark down to −11.6 eV, and can pull its centre too, which comes out at −3.24 eV, so neither is given as a value.", "The highest energy at which Cs 5p holds most of the states is −7.63 eV, and the next band begins 3.50 eV above that.", "The rest of the states lies in shells that aren't named, such as most elements' outer s, or in no orbital, as between the atoms. At the highest filled state it is so large that the named shells are a poor description. Most metals' empty p shells aren't projected on, so their neighbours' counts and shares take in part of that weight.", "The remaining notes are on the crystal's structure and ground state.", "The spins lie 8.3 Å or more apart and hardly couple, so they would be paramagnetic at all but the lowest temperatures.", "The electrons with a U may settle in several states, and this is the lowest that a search found in this cell."]}, "run_times": {"this_property": ["r²SCAN+U single point with density of states (20 atoms, 3×3×3 k-mesh, 7×7×7 k-mesh for the density of states, spin-polarised): 7.5 min on 16 vCPUs (Intel Xeon)."]}}